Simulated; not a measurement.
{"formula": "PdCu4", "space_group": "P4_2/m", "property": "relaxed structure and formation energy", "method": {"name": "r²SCAN", "program": "dft", "known_error": "On alloys and other crystals with few anions or none in our tests, it missed measured formation enthalpies by 0.05 eV per atom and volumes by 1.5% on average."}, "notes": ["A learned potential took the relaxation's first steps, and DFT finished it. No distortion of lower symmetry was looked for, except any that an order of spins or orbitals brings, so the crystal may be unstable against one.", "The hull is built from a list of measured and predicted phases of these elements, in the same method. Most of those were relaxed by a learned potential and then loosely by DFT, which in a few left the potential's cell as it was.", "In our tests the cohesive energies of 22 transition metals missed by 0.4 eV per atom on average, and a compound carries its elements' errors in proportion.", "The states at the Fermi level are averaged over about 0.1 eV.", "A label such as Cu1 counts that element's sites, in the structure's order.", "The formation energy is relative to fcc Pd (ferromagnetic in r²SCAN, unlike the real metal; the moments lower it by about 10 meV per atom) and fcc Cu.", "Our list of phases has no other structure of this formula, so none was compared."], "values": {"formation_energy_eV_per_atom": -0.068, "energy_above_hull_meV_per_atom": 14, "cohesive_energy_eV_per_atom": 4.0, "band_gap_eV": 0.0, "states_at_fermi_level_per_eV_per_atom": 0.3, "unenhanced_sommerfeld_coefficient_mJ_per_K2_per_mol_of_atoms": 0.71, "density_g_per_cm3": 9.8, "volume_Å3_per_atom": 12.22, "magnetic_order": "none", "dimensions_of_bonding": 3, "is_polar": false, "nearest_neighbours_Å": {"Cu–Cu": 2.52, "Pd–Cu": 2.55}, "neighbours": {"Pd": "11 Cu at 2.55 to 2.63 Å and 1 Pd at 2.71 Å [cuboctahedron]", "Cu1": "10 Cu at 2.56 Å and 2 Pd at 2.62 Å [cuboctahedron]", "Cu2": "4 Pd at 2.55 Å and 8 Cu (4 at 2.62 and 4 at 2.63 Å) [cuboctahedron]", "Cu3": "10 Cu at 2.52 to 2.62 Å and 2 Pd at 2.60 and 2.63 Å [cuboctahedron]", "Cu4": "9 Cu at 2.52 to 2.63 Å and 3 Pd (1 at 2.56, 1 at 2.60 and 1 at 2.62 Å) [cuboctahedron]"}, "lowest_mixture_of_other_formulas": [{"formula": "PdCu3", "space_group": "P4/mmm", "share_of_atoms": 0.8, "formation_energy_eV_per_atom": -0.102, "structure_is_from": "the Materials Project"}, {"formula": "Cu", "share_of_atoms": 0.2}], "energy_above_that_mixture_meV_per_atom": 14}, "measured": ["Measured: volume 12.44 Å³/atom (diffraction)."], "structure": {"cell": {"a": 5.827, "c": 7.197}, "sites": [["Pd", "4j", 0.2084, 0.3976, 0], ["Cu", "2a", 0, 0, 0], ["Cu", "2f", 0.5, 0.5, 0.25], ["Cu", "4j", 0.3953, 0.809, 0], ["Cu", "8k", 0.0966, 0.7029, 0.2507]], "relaxed_in": "r²SCAN", "before_relaxation": {"source": "a calculated one from the Materials Project", "space_group": "P4_2/m", "cell": {"a": 5.83, "c": 7.191}, "sites": [["Pd", "4j", 0.2081, 0.3971, 0], ["Cu", "2a", 0, 0, 0], ["Cu", "2f", 0.5, 0.5, 0.25], ["Cu", "4j", 0.3953, 0.8076, 0], ["Cu", "8k", 0.0958, 0.7036, 0.2506]]}}, "notes_on_the_results": {"notes": ["The relaxed crystal is itself among the listed phases, one from the Materials Project, and the Materials Project or the COD lists a sample in its space group.", "No lower state came from starting with parallel or opposed spins."]}, "run_times": {"relaxation_and_ground_state": ["r²SCAN single point, 2 runs (20 atoms): 22 s (144 k-points, light settings) and 34 s (36 k-points, spin-polarised) on 4 vCPUs (AMD EPYC).", "r²SCAN single point, 9 runs: from 29 s to 3.0 min (both of those: 20 atoms, 144 k-points, spin-polarised, light settings) on 16 vCPUs, summing to 10 min.", "r²SCAN relaxation (20 atoms, 150 k-points, 6 steps): 1.8 min on 16 vCPUs (AMD EPYC).", "r²SCAN single point with band energies (20 atoms, 200 k-points, bands at 134 k-points): 54 s on 16 vCPUs (Intel Xeon).", "Together these used 3.5 vCPU-hours."]}}